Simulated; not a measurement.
{"formula": "Ba6As2PN", "space_group": "P2_1/c", "property": "surface energy and band edges", "of": {"face": "(0 1 1)", "terminations": ["As, with Ba at 0.25 Å and 2 Ba at 0.60 Å beneath it as cut", "Ba, with 2 P at 0.93 Å beneath it as cut"]}, "method": {"name": "r²SCAN+rVV10 on a slab", "program": "dft"}, "notes": ["The slab's two sides differ, so its energy and stress are their means, and any pair of numbers is in the order of the terminations.", "The slab is bare and stoichiometric. A learned potential (PET-OMat) chose its cut and starting positions, from which r²SCAN+rVV10 relaxed it, with its middle held."], "caution": "Some of these results are doubtful; see the notes after them.", "structure": {"cell": {"a": 7.675, "b": 8.227, "c": 13.433, "beta": 124.48}, "sites": [["Ba", "4e", 0.1498, 0.0526, 0.2667], ["Ba", "4e", 0.2643, 0.6768, 0.0571], ["Ba", "4e", 0.3901, 0.205, 0.0634], ["As", "4e", 0.2749, 0.0733, 0.75], ["P", "2a", 0, 0, 0], ["N", "2d", 0.5, 0, 0.5]], "relaxed_in": "r²SCAN+rVV10", "starting_structure": "a calculated one from the Alexandria database", "slab": {"atoms": 60, "thickness_A": 19.8, "surface_cell": {"a": 7.68, "b": 13.8, "gamma": 90.3}}}, "values": {"mean_surface_energy_J_per_m2": null, "ionisation_energy_eV": null, "electron_affinity_eV": null}, "ground_state": {"method": "r²SCAN+rVV10", "program": "dft", "energy_above_hull_meV_per_atom": 54, "magnetic_order": "none"}, "notes_on_the_results": {"notes": ["More than 3.5 Å below the face, neighbouring atoms move 0.5 Å against each other as the slab relaxes, so it may no longer be a piece of this crystal. So its figures are unreliable, and none is given as a value.", "The cut breaks 5.7 Ba–As (3.27 to 3.62 Å), 4.7 Ba–P (3.11 to 3.16 Å) and 0.9 Ba–N (2.85 Å) bonds per nm², besides 2.8 Ba–As (3.93 Å) contacts, for the two new faces together.", "The remaining notes are on the crystal's structure and ground state.", "At its size, the gap in r²SCAN+rVV10 is typically 20 to 40% too narrow, by our tests, and can be under half the real one."], "on_the_method": {"known_error": "None applies, since it gives no value."}}, "run_times": {"this_property": ["The learned potential PET-OMat, first guess at the structure, which DFT may not use (20 atoms): 8 s on 4 vCPUs (Intel Xeon).", "The learned potential PET-OMat, screening and relaxations of candidate slabs, 4 runs (at most 128 atoms): from 58 s (1 face) to 7.3 min (14 faces) on 16 vCPUs (Intel Xeon), summing to 11 min.", "r²SCAN+rVV10 relaxation in a fixed cell, 9 runs (cell with vacuum): from 55 s (40 atoms, 6 k-points, 7 steps) to 12 min (60 atoms, 15 k-points, 12 steps) on 16 vCPUs, summing to 30 min.", "r²SCAN+rVV10 single point, 24 runs: from 14 s (20 atoms, 60 k-points) to 10 min (80 atoms, 28 k-points, cell with vacuum) on 16 vCPUs, summing to 82 min.", "r²SCAN+rVV10 single point with band energies, 4 runs: from 15 s (20 atoms, 24 k-points, bands at 1 k-point) to 11 min (60 atoms, 32 k-points, bands at 17 k-points, cell with vacuum) on 16 vCPUs (Intel Xeon), summing to 15 min.", "HSE06 single point with band energies (20 atoms, 18 k-points, bands at 2 k-points): 34 s on 32 vCPUs (Intel Xeon).", "HSE06 single point (40 atoms, 6 k-points, cell with vacuum): 4.3 min on 16 vCPUs (Intel Xeon).", "Together these used 38 vCPU-hours.", "These runs were for 6 cuts of its faces together."]}}